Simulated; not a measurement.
{"formula": "Mg2Ge", "space_group": "Fm-3m", "property": "relaxed structure and ground state", "method": {"name": "rev-vdW-DF2", "program": "VASP 6.6.1", "in_general": "The crystal is relaxed with density functional theory in VASP, a plane-wave PAW code, using rev-vdW-DF2, a nonlocal van der Waals functional, with spin. DFT starts from a learned potential's guess (PET-MAD or PET-OMat) where that lies near the starting structure, and from the starting structure too where the guess goes far. A few collinear magnetic orders are tried wherever a moment survives, and the relaxation keeps the starting symmetry unless such an order lowers it. All this is at 0 K, for perfectly ordered crystals, without zero-point energy, spin–orbit coupling or a Hubbard U. VASP gives the energies, forces and stresses, and our own optimiser moves the atoms and the cell, with the stress corrected for the finite cutoff."}, "values": {"volume_Å3_per_atom": 21.67, "density_g_per_cm3": 3.1, "formation_energy_eV_per_atom": -0.306, "band_gap_eV": 0.21, "least_direct_gap_eV": 1.04, "magnetic_order": "none"}, "structure": {"cell": {"a": 6.382}, "sites": [["Mg", "8c", 0.25, 0.25, 0.25], ["Ge", "4a", 0, 0, 0]], "relaxed_in": "rev-vdW-DF2", "starting_structure": "a measured one from the Crystallography Open Database", "before_relaxation": {"space_group": "Fm-3m", "cell": {"a": 6.378}, "sites": [["Mg", "8c", 0.25, 0.25, 0.25], ["Ge", "4a", 0, 0, 0]]}}, "measured": ["Measured at an unlisted temperature: a = 6.378 Å (Wyckoff, Crystal Structures, volume 1, 1963; COD 9009014). That cell is probably in the old kX units, and so may be 0.2% too short. The relaxed volume is 0.2% larger."], "notes_on_the_results": {"notes": ["Relaxed Mg₂Ge: space group Fm-3m, 3 atoms in the primitive cell, 21.67 Å³ per atom, 3.10 g/cm³", "Neighbours: Mg has 4 Ge at 2.76 Å and 6 Mg at 3.19 Å. Ge has 8 Mg at 2.76 Å [cube].", "Formation energy: −0.306 eV per atom, from hcp Mg (space group P6_3/mmc) and Ge (space group Fd-3m).", "Magnetism: no moments survive from a start with parallel spins.", "Band gap (rev-vdW-DF2): 0.21 eV, indirect, from Γ to X. The least direct gap is 1.04 eV, at Γ."]}, "run_times": {"this_calculation": ["The learned potential PET-MAD, first guess at the structure, which DFT may not use (3 atoms): 15 s on 4 vCPUs (AMD EPYC).", "VASP, rev-vdW-DF2 single point, 2 runs (3 atoms): 15 s (7×7×7 k-mesh) and 16 s (4×4×4 k-mesh, spin-polarised, light settings) on 16 vCPUs (AMD EPYC).", "The learned potential PET-OMat, finite-difference Hessian to precondition DFT's relaxation (3 atoms): 11 s on 4 vCPUs (AMD EPYC).", "VASP, rev-vdW-DF2 relaxation (3 atoms, 5×5×5 k-mesh, 3 steps): 25 s on 16 vCPUs (Intel Xeon).", "VASP, rev-vdW-DF2 single point with band energies (3 atoms, 7×7×7 k-mesh, bands at 118 k-points): 43 s on 16 vCPUs (AMD EPYC).", "Together these used 28 vCPU-minutes."]}}